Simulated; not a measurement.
{"formula": "Ba4Bi2P", "space_group": "C2/m", "property": "relaxed structure and formation energy", "method": {"name": "r²SCAN+rVV10", "program": "dft", "known_error": "On compounds with a large volume per atom in our tests, it missed measured formation enthalpies by 0.06 eV per atom and volumes by 1.7% on average. Its competing phases and elements may have used any of our builds. Put on one zero, their energies agreed within 0.13 meV per atom in nine of ten, but about one magnetic run in fifty ended in another state."}, "notes": ["A learned potential took the relaxation's first steps, and DFT finished it. No distortion of lower symmetry was looked for, except any that an order of spins or orbitals brings, so the crystal may be unstable against one.", "The hull is built from a list of measured and predicted phases of these elements, in the same method. Most of those were relaxed by a learned potential and then loosely by DFT, which in a few left the potential's cell as it was.", "Without spin–orbit coupling, which lowers free atoms of Tl, Pb, Bi and Po, the cohesive energy is too high.", "A label such as Ba1 counts that element's sites, in the structure's order.", "The formation energy is relative to bcc Ba, rhombohedral Bi and black P (measured enthalpies usually start from red P or else from white P, which lies higher).", "Our list of phases has no other structure of this formula, so none was compared.", "Without spin–orbit coupling, the gap in r²SCAN+rVV10 of a compound of Pb, Bi or Po can be far wider than the real one, as it is in PbTe and Bi₂Te₃.", "r²SCAN+rVV10 can choose the wrong magnetic order, or give one to a crystal that really has none."], "values": {"formation_energy_eV_per_atom": -1.143, "energy_above_hull_meV_per_atom": 77, "cohesive_energy_eV_per_atom": 3.65, "band_gap_eV": 0.15, "gap_is_direct": false, "least_direct_gap_eV": 0.32, "density_g_per_cm3": 5.91, "volume_Å3_per_atom": 40.05, "magnetic_order": "antiferromagnetic", "kind_of_order_is_decided_in_this_method": true, "net_moment_μB_per_formula_unit": 0.0, "dimensions_of_bonding": 3, "is_polar": false, "nearest_neighbours_Å": {"Ba–P": 3.18, "Ba–Bi": 3.62}, "neighbours": {"Ba1": "1 P at 3.18 Å and 5 Bi (2 at 3.63, 2 at 3.74 and 1 at 3.76 Å)", "Ba2": "2 P at 3.23 Å (103° apart) and 3 Bi (2 at 3.62 and 1 at 3.70 Å)", "Bi": "8 Ba at 3.62 to 3.76 Å and 1 Bi at 3.68 Å", "P": "6 Ba (2 at 3.18 and 4 at 3.23 Å) [PBa₆ octahedron, angles 77 to 103°]"}, "shortest_distances_of_other_pairs_Å": {"Ba–Ba": 3.81}, "lowest_mixture_of_other_formulas": [{"formula": "Ba4Bi3", "space_group": "Pbam", "share_of_atoms": 0.6, "formation_energy_eV_per_atom": -1.189, "structure_is_by_analogy": true}, {"formula": "Ba5P4", "space_group": "Cmce", "share_of_atoms": 0.257, "formation_energy_eV_per_atom": -1.291, "structure_is_from": "the Materials Project"}, {"formula": "Ba3BiP", "space_group": "Pnma", "share_of_atoms": 0.143, "formation_energy_eV_per_atom": -1.223, "structure_is_by_analogy": true}], "energy_above_that_mixture_meV_per_atom": 77}, "structure": {"cell": {"a": 12.986, "b": 5.041, "c": 9.611, "beta": 116.98}, "sites": [["Ba", "4i", 0.0763, 0, 0.3646], ["Ba", "4i", 0.3288, 0, 0.9338], ["Bi", "4i", 0.3544, 0, 0.3337], ["P", "2a", 0, 0, 0]], "relaxed_in": "r²SCAN+rVV10", "before_relaxation": {"source": "a calculated one from the Alexandria database", "space_group": "C2/m", "cell": {"a": 13.425, "b": 5.097, "c": 9.75, "beta": 118.41}, "sites": [["Ba", "4i", 0.0756, 0, 0.3647], ["Ba", "4i", 0.332, 0, 0.935], ["Bi", "4i", 0.3533, 0, 0.3333], ["P", "2a", 0, 0, 0]]}}, "notes_on_the_results": {"notes": ["The Ba₄Bi₃ in the mixture lies 22 meV per atom below a measured form, which is in space group I-43d (COD 4344123).", "Its gap is called direct or indirect in the zone of the magnetic cell, which is twice as large as the crystal's primitive cell and folds its bands. The calculation leaves out spin–orbit coupling, which may narrow or close its gap. In our tests on 266 insulators with bismuth, it took 0.45 eV off the gap in the median, and up to 1.7.", "Its bands and formation energy have no values with spin–orbit coupling, since the further runs for that didn't find the crystal's gap again, even without the coupling. Those runs have no gap, with the coupling or without it."]}, "run_times": {"relaxation_and_ground_state": ["The learned potential PET-MAD, first guess at the structure, which DFT may not use (7 atoms): 10 s on 4 vCPUs (Intel Xeon).", "r²SCAN+rVV10 single point, 4 runs (7 atoms): from 6 s (120 k-points, light settings) to 14 s (36 k-points, spin-polarised) on 4 vCPUs (AMD EPYC), summing to 37 s.", "r²SCAN+rVV10 single point, 11 runs (spin-polarised, light settings): from 6 s (7 atoms, 120 k-points) to 12 s (14 atoms, 60 k-points) on 16 vCPUs (AMD EPYC), summing to 1.8 min.", "r²SCAN+rVV10 relaxation, 6 runs: from 14 s (7 atoms, 160 k-points, 7 steps) to 56 s (14 atoms, 192 k-points, spin-polarised, 5 steps) on 16 vCPUs (AMD EPYC), summing to 2.8 min.", "r²SCAN+rVV10 single point with band energies, 5 runs (14 atoms, spin-polarised): from 12 s (25 k-points, bands at 13 k-points) to 54 s (192 k-points, bands at 99 k-points) on 16 vCPUs (AMD EPYC), summing to 2.7 min.", "r²SCAN+rVV10+SOC single point with band energies (14 atoms, 25 k-points, bands at 13 k-points): 42 s on 16 vCPUs (AMD EPYC).", "Together these used 2.2 vCPU-hours."]}}